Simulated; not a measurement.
{"formula": "NaAg2OsBr8", "space_group": "P2/m", "property": "one free layer's structure and bands, and the energy to peel it off the crystal", "method": {"name": "r²SCAN+rVV10, with HSE06 for the gap that is marked so", "program": "dft", "known_error": "Layers with moments or a Hubbard U are all but untested against measurement, and in our tests of r²SCAN+rVV10 on others its exfoliation energies lay within the wide scatter of measurements for three crystals and 35% under the one measurement for a fourth, the gaps of 11 monolayers were on average a fifth narrower than tunnelling spectra give on a substrate (which itself narrows them), and the ionisation energies of three dichalcogenides were within 0.15 eV of the usual values on a substrate, so that with the narrow gaps their affinities came out 0.4 to 0.6 eV too large, while wide-gap BN's ionisation energy was 1.5 eV too small. Those tests were all without HSE06."}, "notes": ["The gap is called direct or indirect in the zone of the layer's magnetic cell.", "X lies along the layer's a, and Y along its b.", "The layer's other figures leave out spin–orbit coupling.", "The free layer keeps the order of spins that it has within the crystal, and no other was tried.", "Without a Hubbard U, r²SCAN can turn an insulating oxide or halide with moments into a metal, so the real layer may have a much wider gap.", "The shortest contact between the crystal's layers is Br–Br.", "The layer was relaxed with about 14 Å of vacuum between its images, keeping its symmetry, and wasn't tested for distortions or unstable vibrations. Its cell is converged to about 0.3% by its stress, with any steps made between relaxations in fixed cells.", "The space group and the ground state are the bulk crystal's, as are the sizes of the errors in the later notes, though their warnings about the method hold for the layer too.", "The remaining notes are on the crystal's structure and ground state.", "Without a U, r²SCAN+rVV10 can turn an insulating oxide or halide with moments into a metal.", "The magnetic orders were compared without spin–orbit coupling, which is strong on Os, and can change which is lowest.", "r²SCAN+rVV10 can give a metal moments that are too large, or that the real one lacks, and can choose the wrong order."], "caution": "Some of these results are doubtful; see the notes after them.", "values": {"exfoliation_energy_meV_per_Å2": 14.8, "exfoliation_energy_meV_per_atom": 68, "layer_band_gap_eV": 0.12, "layer_gap_is_direct": null, "layer_least_direct_gap_eV": 0.12, "layer_least_direct_gap_at": "S", "layer_band_gap_hse06_eV": 0.35, "layer_band_gap_with_spin_orbit_eV": 0.07, "layer_ionisation_energy_eV": 6.39, "layer_electron_affinity_eV": 6.27, "layer_magnetic_order": "antiferromagnetic", "layer_thickness_between_outermost_nuclei_Å": 3.26, "layer_strain_when_freed_percent": {"least": -0.5, "greatest": -0.2}, "layer_spacing_in_the_crystal_Å": 5.91, "shortest_contact_between_layers_Å": 3.57}, "structure": {"free_layer": {"layer_group_in_its_standard_setting": "p2/m11", "cell": {"a": 8.032, "b": 13.664, "gamma": 90.0}, "columns": ["element", "x", "y", "height_Å", "moment_within_its_sphere_μB"], "atoms": [["Na", 0.0, 0.25, 0.0, 0.01], ["Na", 0.0, 0.75, 0.0, -0.01], ["Ag", 0.2271, 0.0, 0.0, 0.0], ["Ag", 0.2271, 0.5, 0.0, 0.0], ["Ag", 0.7729, 0.0, 0.0, 0.0], ["Ag", 0.7729, 0.5, 0.0, 0.0], ["Os", 0.5, 0.25, 0.0, 1.35], ["Os", 0.5, 0.75, 0.0, -1.35], ["Br", 0.0, 0.0778, -1.63, 0.07], ["Br", 0.0, 0.5778, -1.63, -0.07], ["Br", 0.2861, 0.318, -1.535, 0.06], ["Br", 0.2861, 0.8179, -1.535, -0.06], ["Br", 0.7139, 0.318, -1.535, 0.06], ["Br", 0.7139, 0.8179, -1.535, -0.06], ["Br", 0.5, 0.0948, -1.27, 0.03], ["Br", 0.5, 0.5948, -1.27, -0.03], ["Br", 0.5, 0.4052, 1.27, 0.03], ["Br", 0.5, 0.9052, 1.27, -0.03], ["Br", 0.2861, 0.1821, 1.535, 0.06], ["Br", 0.2861, 0.6821, 1.535, -0.06], ["Br", 0.7139, 0.1821, 1.535, 0.06], ["Br", 0.7139, 0.6821, 1.535, -0.06], ["Br", 0.0, 0.4222, 1.63, 0.07], ["Br", 0.0, 0.9222, 1.63, -0.07]], "relaxed_in": "r²SCAN+rVV10"}, "bulk_crystal": {"cell": {"a": 6.397, "b": 8.073, "c": 6.847, "beta": 112.41}, "sites": [["Na", "1a", 0, 0, 0], ["Ag", "2k", 0, 0.2309, 0.5], ["Os", "1b", 0, 0.5, 0], ["Br", "2m", 0.2704, 0, 0.7485], ["Br", "2n", 0.2163, 0.5, 0.7668], ["Br", "4o", 0.2585, 0.2866, 0.2271]], "relaxed_in": "r²SCAN+rVV10", "starting_structure": "a calculated one from the Alexandria database"}}, "ground_state": {"method": "r²SCAN+rVV10", "program": "dft", "energy_above_hull_meV_per_atom": 19, "magnetic_order": "antiferromagnetic"}, "notes_on_the_results": {"notes": ["Those differ slightly, which adds to the error of any difference between the runs, and can by itself fail a check.", "The layer's gap comes out indirect, with its valence top at Y and its conduction bottom at S, but by under 0.1 eV, too little for the method to settle.", "In HSE06, by the DFT code, at the same positions and without spin–orbit coupling, the layer's gap is 0.35 eV. That is from a start with the d or f orbitals filled another way, which ends 2 meV per atom below the usual start, with no atom moved. The crystal's gap in HSE06 is zero.", "In the DFT code's r²SCAN+rVV10, the layer's gap is 0.07 eV with spin–orbit coupling and 0.12 eV without. The gaps alone don't show whether it has inverted the bands. The run with the coupling was started with the spins along the layer's normal.", "The cell given is the layer's magnetic one, with 2 times the area of its chemical cell.", "The remaining notes are on the crystal's structure and ground state.", "Spin–orbit coupling takes the ground state's density of states at the Fermi level from 0.29 to 0.36 per eV per atom."]}, "run_times": {"this_property": ["r²SCAN+rVV10 single point, 12 runs (24 atoms, spin-polarised): from 26 s (12 k-points, cell with vacuum) to 5.3 min (308 k-points) on 16 vCPUs, summing to 26 min.", "r²SCAN+rVV10 relaxation in a fixed cell, 4 runs (24 atoms, 28 k-points, spin-polarised, cell with vacuum): from 86 s (4 steps) to 3.1 min (6 steps) on 16 vCPUs (Intel Xeon), summing to 9.7 min.", "r²SCAN+rVV10 single point with band energies, 5 runs (24 atoms, 12 k-points, spin-polarised, cell with vacuum): from 28 s (bands at 12 k-points) to 6.8 min (bands at 47 k-points) on 16 vCPUs, summing to 13 min.", "HSE06 single point with band energies, 4 runs (24 atoms, spin-polarised): from 2.6 min (24 k-points, bands at 6 k-points) to 9.4 min (4 k-points, bands at 10 k-points, cell with vacuum) on 32 vCPUs (Intel Xeon), summing to 20 min.", "PBEsol+U single point, 12 runs (24 atoms, spin-polarised): from 20 s (4 k-points) to 46 s (2 k-points, cell with vacuum) on 4 vCPUs (Intel Xeon), summing to 7.0 min.", "PBEsol+U search for the lowest filling of the orbitals, 2 runs (24 atoms, spin-polarised, light settings): 4.3 min (4 k-points) and 4.8 min (2 k-points, cell with vacuum) on 4 vCPUs (Intel Xeon).", "HSE06 single point with band energies (24 atoms, 24 k-points, bands at 6 k-points, spin-polarised): 30 min on 32 vCPUs (Intel Xeon).", "r²SCAN+rVV10+SOC single point with band energies, 2 runs (24 atoms, 12 k-points, cell with vacuum): 87 s (bands at 12 k-points) and 3.3 min (with a search for the band edges over many further k-points) on 16 vCPUs.", "Together these used 42 vCPU-hours."]}}